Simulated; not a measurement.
{"formula": "ZrCo3As2", "space_group": "C2/m", "property": "magnetic ground state among collinear orders", "method": {"name": "r²SCAN", "program": "dft", "known_error": "On metals of V to Ni other than oxides and halides in our tests, it told rightly whether a magnet has a net moment or is an antiferromagnet in 82 of 96, made strong magnets' net moments 14% too large on average, and gave moments to 13 of 22 that have no magnetic order. Its competing phases and elements may have used any of our builds. Put on one zero, their energies agreed within 0.13 meV per atom in nine of ten, but about one magnetic run in fifty ended in another state."}, "notes": ["The moments are spins alone, and a site's is that within a sphere whose radius is about 0.4 of its atom's shortest bond.", "A label such as Zr1 counts that element's sites, in the structure's order.", "The polarisation is averaged over about 0.1 eV.", "Moments that are too large can reverse the polarisation's sign, as they do in iron.", "r²SCAN puts the magnetic metals Cr, Fe and Co too low in energy beside many of their compounds, so one that has been made can seem unstable, most of all where that element is among its competing phases.", "In our tests r²SCAN made most magnetic metals' net moments too large, a few by over half. A weak moment can be several times too large, and even a large one may not be real."], "caution": "Some of these results are doubtful; see the notes after them.", "values": {"magnetic_order": "ferrimagnetic", "kind_of_order_is_decided_in_this_method": true, "net_moment_μB_per_formula_unit": 0.86, "magnetisation_T": 0.12, "site_moments_μB": {"Zr1": -0.05, "Co1": -0.51, "Co2": 0.78, "Co3": 0.73, "Co4": -0.65, "Co5": 0.85}, "spin_polarisation_at_fermi_level_percent": 27, "list_of_orders": [{"order": "the ground state's order (spins opposed in none of the Co2–Co3 pairs at 2.53 Å, all of the Co4–Co5 pairs at 2.57 Å, all of the Co1–Co2 pairs at 2.58 Å, none of the Co3–Co3 pairs at 2.71 Å and none of the Co4–Co4 pairs at 2.73 Å)", "energy_meV_per_magnetic_atom": 0}, {"order": "spins opposed in none of the Co2–Co3 pairs at 2.53 Å, all of the Co1–Co2 pairs at 2.58 Å and none of the Co3–Co3 pairs at 2.71 Å (0.8 μB on only 7/9 of the Co)", "energy_meV_per_magnetic_atom": 8.1}, {"order": "spins opposed in none of the Co2–Co3 pairs at 2.53 Å, all of the Co4–Co5 pairs at 2.57 Å, all of the Co1–Co2 pairs at 2.58 Å, all of the Co3–Co3 pairs at 2.71 Å and none of the Co4–Co4 pairs at 2.73 Å", "energy_meV_per_magnetic_atom": 11.7}, {"order": "spins opposed in all of the Co2–Co3 pairs at 2.53 Å, all of the Co4–Co5 pairs at 2.57 Å, none of the Co3–Co3 pairs at 2.71 Å and none of the Co4–Co4 pairs at 2.73 Å (0.5 to 0.8 μB on only 8/9 of the Co)", "energy_meV_per_magnetic_atom": 28}]}, "structure": {"cell": {"a": 15.115, "b": 3.711, "c": 9.149, "beta": 107.61}, "sites": [["Zr", "2a", 0, 0, 0], ["Zr", "4i", 0.1543, 0, 0.6925], ["Co", "2d", 0, 0.5, 0.5], ["Co", "4i", 0.0405, 0, 0.3348], ["Co", "4i", 0.215, 0, 0.39], ["Co", "4i", 0.3194, 0, 0.0322], ["Co", "4i", 0.3835, 0, 0.8017], ["As", "4i", 0.1979, 0, 0.1326], ["As", "4i", 0.3602, 0, 0.5437], ["As", "4i", 0.4595, 0, 0.2145]], "relaxed_in": "r²SCAN", "starting_structure": "a calculated one from the Alexandria database"}, "ground_state": {"method": "r²SCAN", "program": "dft", "energy_above_hull_meV_per_atom": 52}, "notes_on_the_results": {"notes": ["By their coarse meshes of k-points, the list's energies can be several meV off.", "Spins are parallel out to 2.53 Å, and opposed in all of the Co4–Co5 pairs at 2.57 Å and in all of the Co1–Co2 pairs at 2.58 Å.", "This is the lowest state found from 58 collinear starts. The list's distances and energies, per Co, are from rougher runs with fewer k-points, on the structure relaxed from parallel spins. Some spins of a parallel start turned over by themselves, so there is no relaxed parallel state to compare with. The list leaves out further states, from +16.6 up."]}}